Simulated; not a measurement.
{"formula": "SrHfO3", "space_group": "Pm-3m", "property": "band gap under pressure", "method": {"name": "r²SCAN, from cells of slightly less and more volume with the shape and atoms relaxed, at 0 K", "program": "dft", "known_error": "In our tests of r²SCAN on nine mostly stiff crystals without moments, the gap's dE/d ln V was on average 1.0 eV from the measured one and its dE/dP 7 meV per GPa, though a soft crystal's error per GPa can be many times that."}, "notes": ["The slopes leave out spin–orbit coupling, which can change them.", "The remaining notes are on the crystal's structure and ground state.", "The gap in r²SCAN is typically 20 to 30% too narrow, by our tests."], "caution": "Some of these results are doubtful; see the notes after them.", "structure": {"cell": {"a": 4.118}, "sites": [["Sr", "1a", 0, 0, 0], ["Hf", "1b", 0.5, 0.5, 0.5], ["O", "3c", 0, 0.5, 0.5]], "relaxed_in": "r²SCAN", "starting_structure": "a calculated one from the Materials Project"}, "values": {"gap_slope_with_pressure_meV_per_GPa": 12.3, "gap_slope_with_log_volume_eV": -2.15, "least_direct_gap_slope_with_log_volume_eV": -0.47, "hydrostatic_bulk_modulus_GPa": 175}, "ground_state": {"method": "r²SCAN", "program": "dft", "energy_above_hull_meV_per_atom": 39, "band_gap_eV": 4.37, "band_gap_with_spin_orbit_eV": 4.28, "magnetic_order": "none"}, "notes_on_the_results": {"notes": ["With 2% less and more volume (steps of 0.02 in ln V), and the shape and atoms relaxed, the pressure changes by +3.64 and −3.34 GPa, which is a bulk modulus of 175 GPa.", "The r²SCAN gap changes by +42 meV when squeezed and by −44 meV when stretched, so dE/d ln V is −2.15 eV and dE/dP is 12.3 meV per GPa.", "The least direct gap changes by +7 meV when squeezed and by −12 meV when stretched, so its dE/d ln V is −0.47 eV and its dE/dP is 2.7 meV per GPa. The two sides differ, so that slope is rough.", "A slope of under 1 eV in the volume is within the method's error, so even its sign is unsure.", "The remaining notes are on the crystal's structure and ground state.", "The crystal lies 39 meV per atom above another structure of this formula, one from the Materials Project in space group Pnma."]}, "run_times": {"this_property": ["r²SCAN relaxation in a fixed cell, 3 runs (5 atoms, 9×9×9 k-mesh, 1 step): 4 s each on 4 vCPUs (AMD EPYC), summing to 12 s.", "r²SCAN single point with band energies, 3 runs (5 atoms, 128 k-points, bands at 20 k-points): 2 s each on 4 vCPUs (AMD EPYC), summing to 6 s.", "Together these used 72 vCPU-seconds."]}}